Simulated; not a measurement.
{"material": "RhIn on CdSe(0001)", "family": "metallic compounds on III–V and II–VI semiconductors", "design": {"semiconductor": "CdSe", "face": "(0001)", "contact": "RhIn"}, "name": "RhIn on CdSe(0001)", "semiconductor": "CdSe", "semiconductor_face": "(0001)", "contact": "RhIn", "contact_structure": "relaxed from COD 1539275", "contact_space_group": "Pm-3m", "spin": "none, so any magnetic order is left out", "terminating_element": null, "segregated_element": null, "method": "Periodic cells of alternating semiconductor and contact, each with two interfaces and its own orientation of the contact, which takes the strain. The learned potential PET-MAD chose each cell's endings and arrangement. Our DFT code then relaxed all but the semiconductor's middle in r²SCAN (PAW, 480 eV). A barrier joins r²SCAN's Fermi level to the bulk's HSE06 band edges through the electrostatic potential in that middle, with spin–orbit coupling in the valence edge. It is the named face's, and the interface energy is the mean of that face's and the opposite one's. The interface energy is against the bulk semiconductor and the strained contact, whose strain energy is the learned potential's, at the chemical potentials given, which are in the middle of any range that is left free, and against the pure element for any added atoms. That with no reservoir has each cell at the potentials that favour it least, of those that the two crystals allow. A relaxation has settled once its forces are under 0.12 eV/Å and the next step promises under 0.03 eV, or once they are under 0.35 eV/Å and two steps have gained under 0.03 eV.", "check_against_measurements": {"summary": "This method failed its comparison with measurements on such contacts. Against 47 published barriers of cleanly laid contacts on III–V crystals, nearly all pure metals and two on an antimony-covered face, it was 0.30 eV off (root mean square), and 0.19 eV too low on average. The difference between two contacts on one crystal was 0.22 eV off, which is worse than the 0.17 eV of predicting none, though the difference between two semiconductors under one metal did beat that. These compounds, the ordered alloys and interface energies are unchecked. So these values are this method's, and aren't known to be a real contact's.", "properties": {}}, "notes": ["on this polar face the barrier is rough, as the potential's slope in the semiconductor's middle is followed in a straight line to the face", "every interface is clean and at 0 K; the search lets the outer 3 to 4 Å of each crystal mix, which for a reactive metal can take up most or all of the contact, as that may be only 11 Å thick", "the search is short and can miss the lowest arrangement, and the barriers have no image lowering or band bending", "the k-mesh is shifted to leave out the zone's centre, so states at a band's very edge aren't sampled; a negative barrier means that the Fermi level lies in the band, and its size is rough", "VASP supplied the band edges' small steps from the k-mesh to the true extrema, and the spin–orbit shift", "the search could add or remove outer atoms, so the element that meets the contact needn't be the one that usually ends this face", "the comparison with measurements above has no II–VI crystal; in a separate one, electron barriers on ZnS, ZnTe and CdTe were nearly 0.4 eV too low"], "caution": "Some of these results are doubtful; see the notes after them.", "electron_barrier_eV": 0.0, "hole_barrier_eV": 1.41, "hse06_band_gap_eV": 1.41, "interface_energy_J_per_m2": 0.57, "interface_energy_with_no_reservoir_J_per_m2": 1.33, "values_are": "means over the cells", "cells_without_a_result": 0, "barrier_standard_error_eV": 0.26, "barrier_standard_error_is": "from these cells' scatter", "chemical_potentials_against_the_elements_eV": {"Cd": -0.76, "Se": -0.76, "Rh": -0.52, "In": -0.52}, "cells": [{"contact_face": "(100)", "contact_strains_percent": [-0.3, -4.1], "area_angstrom2": 98.1, "formula": "Cd42In50Rh40Se48", "electron_barrier_eV": 0.26, "hole_barrier_eV": 1.15, "interface_energy_J_per_m2": 0.64, "rough_electron_barrier_at_the_opposite_face_eV": -0.57, "k_mesh": [4, 2, 1], "largest_force_eV_per_angstrom": 0.045, "relaxation_settled": true, "thickest_mixed_layer_angstrom": 0.0, "contact_atoms": 90, "contact_atoms_over_3.6_angstrom_from_the_semiconductors": 70, "structure_from_the_learned_potential": {"lattice_angstrom": [[-8.692, 0.0, 0.0], [2.173, -11.292, 0.0], [2.251, 1.535, 42.784]], "species": ["Rh", "Rh", "Rh", "Rh", "Rh", "Rh", "Rh", "Rh", "Rh", "Rh", "In", "In", "In", "In", "In", "In", "In", "In", "In", "In", "Se", "Se", "Se", "Se", "Se", "Se", "Cd", "Cd", "Cd", "Cd", "Cd", "Cd", "Se", "Se", "Se", "Se", "Se", "Se", "Cd", "Cd", "Cd", "Cd", "Cd", "Cd", "Se", "Se", "Se", "Se", "Se", "Se", "Cd", "Cd", "Cd", "Cd", "Cd", "Cd", "Se", "Se", "Se", "Se", "Se", "Se", "Cd", "Cd", "Cd", "Cd", "Cd", "Cd", "Se", "Se", "Se", "Se", "Se", "Se", "Cd", "Cd", "Cd", "Cd", "Cd", "Cd", "Se", "Se", "Se", "Se", "Se", "Se", "Cd", "Cd", "Cd", "Cd", "Cd", "Cd", "Se", "Se", "Se", "Se", "Se", "Se", "Cd", "Cd", "Cd", "Cd", "Cd", "Cd", "Se", "Se", "Se", "Se", "Se", "Se", "In", "In", "In", "In", "In", "In", "In", "In", "In", "In", "Rh", "Rh", "Rh", "Rh", "Rh", "Rh", "Rh", "Rh", "Rh", "Rh", "In", "In", "In", "In", "In", "In", "In", "In", "In", "In", "Rh", "Rh", "Rh", "Rh", "Rh", "Rh", "Rh", "Rh", "Rh", "Rh", "In", "In", "In", "In", "In", "In", "In", "In", "In", "In", "Rh", "Rh", "Rh", "Rh", "Rh", "Rh", "Rh", "Rh", "Rh", "Rh", "In", "In", "In", "In", "In", "In", "In", "In", "In", "In"], "cartesian_positions_angstrom": [[-5.595, -8.828, -17.182], [-1.248, -8.828, -17.18], [0.936, -11.084, -17.14], [-3.428, -6.578, -17.138], [-3.41, -11.084, -17.14], [0.918, -6.578, -17.137], [-1.262, -4.291, -17.096], [-3.426, -2.077, -17.099], [-5.608, -4.291, -17.095], [-7.772, -2.078, -17.098], [-1.258, -6.579, -15.588], [-5.573, -11.071, -15.59], [-5.603, -6.579, -15.588], [-1.227, -11.071, -15.589], [-3.418, -8.834, -15.505], [0.93, -8.834, -15.505], [-1.251, -2.036, -15.482], [-5.598, -2.035, -15.482], [-3.44, -4.335, -15.474], [-7.787, -4.335, -15.473], [-2.14, -1.315, -12.928], [-6.486, -1.317, -12.928], [-6.724, -8.812, -12.924], [-2.377, -8.812, -12.924], [0.144, -4.971, -12.878], [-4.202, -4.972, -12.878], [-0.143, -7.517, -11.965], [-4.488, -7.518, -11.964], [-0.047, -0.019, -11.952], [-4.394, -0.019, -11.951], [-2.031, -3.767, -11.846], [-6.377, -3.768, -11.845], [-0.059, -7.522, -9.328], [-4.406, -7.522, -9.327], [-6.477, -11.28, -9.322], [-4.304, 0.012, -9.322], [-2.148, -3.754, -9.238], [-6.494, -3.754, -9.238], [-6.572, -8.771, -8.394], [0.02, -5.032, -8.38], [-2.226, -8.77, -8.394], [-4.326, -5.032, -8.38], [-6.474, -1.228, -8.385], [-2.128, -1.228, -8.385], [-6.519, -8.782, -5.757], [0.0, -5.018, -5.757], [-2.173, -8.782, -5.757], [-4.346, -5.018, -5.757], [-6.519, -1.255, -5.757], [-2.173, -1.255, -5.757], [-4.346, -7.528, -4.877], [-6.519, -3.764, -4.877], [0.0, -7.528, -4.877], [-2.173, -3.764, -4.877], [-4.346, 0.0, -4.877], [0.0, 0.0, -4.877], [-4.346, -7.528, -2.212], [-6.519, -3.764, -2.212], [0.0, -7.528, -2.212], [-2.173, -3.764, -2.212], [-4.346, 0.0, -2.212], [0.0, 0.0, -2.212], [-6.519, -8.782, -1.332], [0.0, -5.018, -1.332], [-2.173, -8.782, -1.332], [-4.346, -5.018, -1.332], [-6.519, -1.255, -1.332], [-2.173, -1.255, -1.332], [-6.519, -8.782, 1.332], [0.0, -5.018, 1.332], [-2.173, -8.782, 1.332], [-4.346, -5.018, 1.332], [-6.519, -1.255, 1.332], [-2.173, -1.255, 1.332], [-4.346, -7.528, 2.212], [-6.519, -3.764, 2.212], [0.0, -7.528, 2.212], [-2.173, -3.764, 2.212], [-4.346, 0.0, 2.212], [0.0, 0.0, 2.212], [-4.346, -7.528, 4.877], [-6.519, -3.764, 4.877], [0.0, -7.528, 4.877], [-2.173, -3.764, 4.877], [-4.346, 0.0, 4.877], [0.0, 0.0, 4.877], [-6.519, -8.782, 5.757], [0.0, -5.018, 5.757], [-2.173, -8.782, 5.757], [-4.346, -5.018, 5.757], [-6.519, -1.255, 5.757], [-2.173, -1.255, 5.757], [-6.524, -8.79, 8.424], [0.023, -5.04, 8.427], [-2.178, -8.789, 8.424], [-4.324, -5.04, 8.427], [-6.486, -1.265, 8.423], [-2.14, -1.265, 8.423], [-2.128, -3.792, 9.284], [-4.374, -7.551, 9.292], [-6.474, -3.791, 9.284], [-0.027, -7.55, 9.292], [-6.46, -11.293, 9.29], [-2.113, -11.293, 9.29], [-2.672, -3.488, 11.868], [-7.018, -3.487, 11.868], [-4.881, -0.059, 11.886], [-0.535, -0.058, 11.886], [-3.911, -7.454, 11.911], [0.435, -7.452, 11.912], [-3.344, -9.528, 13.8], [1.002, -9.527, 13.8], [-3.348, -5.098, 13.856], [-7.694, -5.098, 13.856], [-1.146, -2.785, 13.893], [-5.492, -2.784, 13.892], [-3.304, -0.528, 13.911], [-7.651, -0.528, 13.911], [-5.565, -7.302, 13.936], [-1.219, -7.302, 13.936], [-1.162, -9.548, 15.49], [-5.508, -9.548, 15.49], [-5.498, -5.054, 15.514], [-1.152, -5.054, 15.515], [-3.378, -2.752, 15.569], [-7.724, -2.752, 15.57], [-5.548, -0.548, 15.584], [-1.202, -0.549, 15.585], [-3.323, -7.293, 15.623], [1.023, -7.293, 15.623], [-3.362, -0.513, 17.263], [-1.158, -7.303, 17.273], [-3.342, -9.565, 17.234], [-7.708, -0.513, 17.263], [-1.189, -2.79, 17.259], [-3.338, -5.028, 17.246], [-5.504, -7.303, 17.273], [1.004, -9.565, 17.234], [-5.535, -2.79, 17.259], [-7.684, -5.028, 17.246], [-5.53, -0.524, 18.934], [-3.335, -7.298, 18.934], [-5.516, -9.559, 18.926], [-1.183, -0.524, 18.934], [-3.356, -2.778, 18.934], [-5.514, -5.038, 18.926], [1.012, -7.298, 18.934], [-1.17, -9.558, 18.926], [-7.702, -2.778, 18.934], [-1.168, -5.038, 18.926], [-3.353, -0.522, 20.597], [-1.165, -7.297, 20.593], [-3.344, -9.558, 20.586], [-7.699, -0.522, 20.597], [-1.18, -2.779, 20.596], [-3.344, -5.034, 20.588], [-5.512, -7.297, 20.593], [1.002, -9.558, 20.586], [-5.526, -2.779, 20.596], [-7.69, -5.034, 20.587], [-5.526, -0.527, 22.266], [-3.336, -7.296, 22.25], [-5.515, -9.559, 22.258], [-1.18, -0.527, 22.266], [-3.354, -2.774, 22.267], [-5.517, -5.033, 22.257], [1.01, -7.296, 22.25], [-1.168, -9.559, 22.258], [-7.7, -2.774, 22.267], [-1.171, -5.033, 22.257], [-3.353, -0.52, 23.944], [-1.164, -7.294, 23.915], [-3.34, -9.564, 23.916], [-7.699, -0.52, 23.943], [-1.183, -2.778, 23.945], [-3.347, -5.024, 23.917], [-5.511, -7.294, 23.915], [1.006, -9.564, 23.916], [-5.529, -2.778, 23.945], [-7.693, -5.024, 23.917]]}, "structure_relaxed_in_r2scan": {"lattice_angstrom": [[-8.692, 0.0, 0.0], [2.173, -11.292, 0.0], [2.284, 1.529, 42.84]], "species": ["Rh", "Rh", "Rh", "Rh", "Rh", "Rh", "Rh", "Rh", "Rh", "Rh", "In", "In", "In", "In", "In", "In", "In", "In", "In", "In", "Se", "Se", "Se", "Se", "Se", "Se", "Cd", "Cd", "Cd", "Cd", "Cd", "Cd", "Se", "Se", "Se", "Se", "Se", "Se", "Cd", "Cd", "Cd", "Cd", "Cd", "Cd", "Se", "Se", "Se", "Se", "Se", "Se", "Cd", "Cd", "Cd", "Cd", "Cd", "Cd", "Se", "Se", "Se", "Se", "Se", "Se", "Cd", "Cd", "Cd", "Cd", "Cd", "Cd", "Se", "Se", "Se", "Se", "Se", "Se", "Cd", "Cd", "Cd", "Cd", "Cd", "Cd", "Se", "Se", "Se", "Se", "Se", "Se", "Cd", "Cd", "Cd", "Cd", "Cd", "Cd", "Se", "Se", "Se", "Se", "Se", "Se", "Cd", "Cd", "Cd", "Cd", "Cd", "Cd", "Se", "Se", "Se", "Se", "Se", "Se", "In", "In", "In", "In", "In", "In", "In", "In", "In", "In", "Rh", "Rh", "Rh", "Rh", "Rh", "Rh", "Rh", "Rh", "Rh", "Rh", "In", "In", "In", "In", "In", "In", "In", "In", "In", "In", "Rh", "Rh", "Rh", "Rh", "Rh", "Rh", "Rh", "Rh", "Rh", "Rh", "In", "In", "In", "In", "In", "In", "In", "In", "In", "In", "Rh", "Rh", "Rh", "Rh", "Rh", "Rh", "Rh", "Rh", "Rh", "Rh", "In", "In", "In", "In", "In", "In", "In", "In", "In", "In"], "cartesian_positions_angstrom": [[-5.619, -8.824, -17.24], [-1.273, -8.824, -17.239], [0.905, -11.087, -17.198], [-3.453, -6.578, -17.18], [-3.441, -11.087, -17.198], [0.893, -6.578, -17.18], [-1.31, -4.288, -17.102], [-3.475, -2.084, -17.109], [-5.656, -4.288, -17.102], [-7.822, -2.084, -17.108], [-1.281, -6.598, -15.616], [-5.609, -11.054, -15.639], [-5.627, -6.598, -15.616], [-1.263, -11.055, -15.639], [-3.44, -8.838, -15.566], [0.906, -8.838, -15.567], [-1.3, -2.012, -15.517], [-5.646, -2.012, -15.517], [-3.486, -4.355, -15.505], [-7.832, -4.355, -15.505], [-2.058, -1.342, -12.89], [-6.404, -1.343, -12.89], [-6.738, -8.802, -12.906], [-2.391, -8.802, -12.906], [0.192, -4.973, -12.844], [-4.154, -4.973, -12.844], [-0.177, -7.513, -11.976], [-4.523, -7.513, -11.975], [0.046, -0.02, -11.975], [-4.3, -0.02, -11.974], [-1.984, -3.783, -11.824], [-6.33, -3.783, -11.824], [-0.059, -7.521, -9.316], [-4.405, -7.521, -9.315], [-6.456, -11.278, -9.318], [-4.283, 0.014, -9.318], [-2.131, -3.754, -9.207], [-6.477, -3.754, -9.207], [-6.573, -8.77, -8.413], [0.036, -5.036, -8.393], [-2.227, -8.77, -8.413], [-4.31, -5.036, -8.393], [-6.457, -1.221, -8.403], [-2.11, -1.22, -8.403], [-6.519, -8.782, -5.757], [0.0, -5.018, -5.757], [-2.173, -8.782, -5.757], [-4.346, -5.018, -5.757], [-6.519, -1.255, -5.757], [-2.173, -1.255, -5.757], [-4.346, -7.528, -4.877], [-6.519, -3.764, -4.877], [0.0, -7.528, -4.877], [-2.173, -3.764, -4.877], [-4.346, 0.0, -4.877], [0.0, 0.0, -4.877], [-4.346, -7.528, -2.212], [-6.519, -3.764, -2.212], [0.0, -7.528, -2.212], [-2.173, -3.764, -2.212], [-4.346, 0.0, -2.212], [0.0, 0.0, -2.212], [-6.519, -8.782, -1.332], [0.0, -5.018, -1.332], [-2.173, -8.782, -1.332], [-4.346, -5.018, -1.332], [-6.519, -1.255, -1.332], [-2.173, -1.255, -1.332], [-6.519, -8.782, 1.332], [0.0, -5.018, 1.332], [-2.173, -8.782, 1.332], [-4.346, -5.018, 1.332], [-6.519, -1.255, 1.332], [-2.173, -1.255, 1.332], [-4.346, -7.528, 2.212], [-6.519, -3.764, 2.212], [0.0, -7.528, 2.212], [-2.173, -3.764, 2.212], [-4.346, 0.0, 2.212], [0.0, 0.0, 2.212], [-4.346, -7.528, 4.877], [-6.519, -3.764, 4.877], [0.0, -7.528, 4.877], [-2.173, -3.764, 4.877], [-4.346, 0.0, 4.877], [0.0, 0.0, 4.877], [-6.519, -8.782, 5.757], [0.0, -5.018, 5.757], [-2.173, -8.782, 5.757], [-4.346, -5.018, 5.757], [-6.519, -1.255, 5.757], [-2.173, -1.255, 5.757], [-6.523, -8.794, 8.404], [0.028, -5.044, 8.407], [-2.177, -8.794, 8.404], [-4.318, -5.044, 8.407], [-6.474, -1.272, 8.404], [-2.128, -1.272, 8.404], [-2.118, -3.8, 9.286], [-4.376, -7.557, 9.291], [-6.464, -3.799, 9.286], [-0.03, -7.556, 9.291], [-6.442, -11.299, 9.288], [-2.096, -11.299, 9.288], [-2.68, -3.479, 11.855], [-7.026, -3.478, 11.855], [-4.872, -0.049, 11.874], [-0.526, -0.048, 11.874], [-3.904, -7.442, 11.897], [0.442, -7.441, 11.897], [-3.344, -9.529, 13.818], [1.002, -9.529, 13.819], [-3.348, -5.095, 13.87], [-7.694, -5.095, 13.87], [-1.158, -2.787, 13.913], [-5.504, -2.786, 13.913], [-3.318, -0.527, 13.937], [-7.664, -0.527, 13.937], [-5.556, -7.301, 13.956], [-1.21, -7.301, 13.956], [-1.163, -9.553, 15.491], [-5.509, -9.553, 15.491], [-5.505, -5.052, 15.511], [-1.159, -5.052, 15.512], [-3.38, -2.759, 15.582], [-7.726, -2.759, 15.582], [-5.549, -0.554, 15.599], [-1.203, -0.554, 15.599], [-3.325, -7.298, 15.643], [1.021, -7.298, 15.643], [-3.364, -0.515, 17.268], [-1.158, -7.304, 17.277], [-3.343, -9.571, 17.237], [-7.71, -0.515, 17.268], [-1.191, -2.797, 17.264], [-3.341, -5.03, 17.247], [-5.504, -7.304, 17.277], [1.003, -9.571, 17.237], [-5.538, -2.797, 17.264], [-7.687, -5.03, 17.247], [-5.532, -0.535, 18.918], [-3.336, -7.302, 18.918], [-5.517, -9.563, 18.896], [-1.186, -0.535, 18.918], [-3.359, -2.774, 18.917], [-5.516, -5.043, 18.898], [1.011, -7.302, 18.918], [-1.171, -9.563, 18.896], [-7.705, -2.774, 18.917], [-1.17, -5.043, 18.898], [-3.355, -0.524, 20.602], [-1.166, -7.3, 20.59], [-3.344, -9.568, 20.584], [-7.701, -0.524, 20.602], [-1.182, -2.789, 20.602], [-3.346, -5.033, 20.587], [-5.512, -7.3, 20.59], [1.002, -9.568, 20.584], [-5.528, -2.789, 20.602], [-7.692, -5.033, 20.587], [-5.53, -0.541, 22.293], [-3.336, -7.301, 22.251], [-5.516, -9.565, 22.272], [-1.184, -0.541, 22.293], [-3.358, -2.772, 22.294], [-5.518, -5.036, 22.274], [1.011, -7.301, 22.251], [-1.17, -9.565, 22.272], [-7.704, -2.772, 22.294], [-1.172, -5.036, 22.274], [-3.359, -0.528, 23.964], [-1.161, -7.299, 23.913], [-3.339, -9.574, 23.919], [-7.705, -0.528, 23.964], [-1.188, -2.788, 23.969], [-3.346, -5.026, 23.926], [-5.507, -7.298, 23.913], [1.007, -9.574, 23.919], [-5.534, -2.788, 23.969], [-7.692, -5.027, 23.926]]}}, {"contact_face": "(111)", "contact_strains_percent": [-4.1, -4.1], "area_angstrom2": 49.1, "formula": "Cd21In21Rh17Se24", "electron_barrier_eV": -0.26, "hole_barrier_eV": 1.68, "interface_energy_J_per_m2": 0.51, "rough_electron_barrier_at_the_opposite_face_eV": 0.24, "k_mesh": [4, 4, 1], "largest_force_eV_per_angstrom": 0.063, "relaxation_settled": true, "thickest_mixed_layer_angstrom": 0.0, "contact_atoms": 38, "contact_atoms_over_3.6_angstrom_from_the_semiconductors": 30, "structure_from_the_learned_potential": {"lattice_angstrom": [[0.0, 7.528, 0.0], [-6.519, -3.764, 0.0], [-2.019, -1.401, 40.565]], "species": ["Rh", "Rh", "Rh", "In", "In", "In", "Rh", "Rh", "Rh", "In", "In", "In", "Se", "Se", "Se", "Cd", "Cd", "Cd", "Se", "Se", "Se", "Cd", "Cd", "Cd", "Se", "Se", "Se", "Cd", "Cd", "Cd", "Se", "Se", "Se", "Cd", "Cd", "Cd", "Se", "Se", "Se", "Cd", "Cd", "Cd", "Se", "Se", "Se", "Cd", "Cd", "Cd", "Se", "Se", "Se", "Cd", "Cd", "Cd", "Se", "Se", "Se", "In", "In", "In", "Rh", "Rh", "In", "In", "In", "Rh", "Rh", "Rh", "In", "In", "In", "Rh", "Rh", "Rh", "In", "In", "In", "Rh", "Rh", "Rh", "In", "In", "In"], "cartesian_positions_angstrom": [[0.01, 2.538, -18.636], [-4.334, 2.542, -18.636], [-2.166, -1.221, -18.634], [0.009, 5.051, -17.541], [-4.337, -2.476, -17.538], [-2.164, 1.287, -17.536], [0.008, 0.032, -16.787], [-4.339, 0.034, -16.787], [-2.164, 3.798, -16.787], [0.011, 2.544, -15.579], [-4.337, 2.543, -15.579], [-2.162, -1.222, -15.579], [-4.346, 2.52, -12.834], [-2.173, 6.284, -12.834], [-0.0, 2.519, -12.834], [-4.347, 0.01, -11.941], [-0.0, 7.538, -11.941], [-2.174, 3.774, -11.941], [-4.347, 0.007, -9.293], [-0.001, 0.007, -9.293], [-2.174, 3.771, -9.293], [-6.519, -1.248, -8.403], [-2.173, 6.28, -8.403], [-4.346, 2.516, -8.403], [-6.519, -1.255, -5.757], [-2.173, 6.273, -5.757], [-4.346, 2.509, -5.757], [-4.346, 0.0, -4.877], [0.0, 0.0, -4.877], [-2.173, 3.764, -4.877], [-4.346, 0.0, -2.212], [0.0, 0.0, -2.212], [-2.173, 3.764, -2.212], [-6.519, -1.255, -1.332], [-2.173, 6.273, -1.332], [-4.346, 2.509, -1.332], [-6.519, -1.255, 1.332], [-2.173, 6.273, 1.332], [-4.346, 2.509, 1.332], [-4.346, 0.0, 2.212], [0.0, 0.0, 2.212], [-2.173, 3.764, 2.212], [-4.346, 0.0, 4.877], [0.0, 0.0, 4.877], [-2.173, 3.764, 4.877], [-6.519, -1.255, 5.757], [-2.173, 6.273, 5.757], [-4.346, 2.509, 5.757], [-6.58, -1.224, 8.463], [-2.23, 6.256, 8.429], [-4.364, 2.559, 8.429], [-0.094, 0.02, 9.221], [-4.415, 0.064, 9.225], [-2.22, 3.785, 9.384], [-3.662, -0.396, 11.771], [-5.86, 3.34, 11.77], [-1.953, 3.613, 12.084], [-6.364, 1.12, 13.254], [-1.996, 1.149, 13.254], [-4.126, 4.866, 13.268], [-4.26, -0.086, 14.3], [-6.421, 3.695, 14.304], [-6.428, -1.33, 15.22], [-4.145, 2.421, 15.224], [-2.018, 6.109, 15.224], [-4.18, 4.9, 16.123], [-6.359, 1.143, 16.175], [-2.014, 1.139, 16.175], [-6.352, 3.654, 17.151], [-2.017, 3.652, 17.153], [-4.187, -0.123, 17.15], [-4.176, 2.396, 18.122], [-6.364, -1.366, 18.126], [-2.009, 6.15, 18.122], [-2.01, 1.138, 19.08], [-4.184, 4.903, 19.076], [-6.355, 1.14, 19.08], [-6.355, 3.649, 20.029], [-2.01, 3.65, 20.047], [-4.182, -0.116, 20.029], [-4.182, 2.395, 21.01], [-6.356, -1.369, 21.01], [-2.01, 6.158, 21.01]]}, "structure_relaxed_in_r2scan": {"lattice_angstrom": [[0.0, 7.528, 0.0], [-6.519, -3.764, 0.0], [-2.037, -1.39, 40.531]], "species": ["Rh", "Rh", "Rh", "In", "In", "In", "Rh", "Rh", "Rh", "In", "In", "In", "Se", "Se", "Se", "Cd", "Cd", "Cd", "Se", "Se", "Se", "Cd", "Cd", "Cd", "Se", "Se", "Se", "Cd", "Cd", "Cd", "Se", "Se", "Se", "Cd", "Cd", "Cd", "Se", "Se", "Se", "Cd", "Cd", "Cd", "Se", "Se", "Se", "Cd", "Cd", "Cd", "Se", "Se", "Se", "Cd", "Cd", "Cd", "Se", "Se", "Se", "In", "In", "In", "Rh", "Rh", "In", "In", "In", "Rh", "Rh", "Rh", "In", "In", "In", "Rh", "Rh", "Rh", "In", "In", "In", "Rh", "Rh", "Rh", "In", "In", "In"], "cartesian_positions_angstrom": [[0.015, 2.531, -18.639], [-4.328, 2.537, -18.639], [-2.161, -1.227, -18.637], [0.014, 5.045, -17.51], [-4.335, -2.484, -17.508], [-2.159, 1.284, -17.508], [0.009, 0.027, -16.785], [-4.333, 0.027, -16.784], [-2.162, 3.794, -16.785], [0.03, 2.539, -15.568], [-4.328, 2.518, -15.568], [-2.148, -1.236, -15.564], [-4.356, 2.534, -12.831], [-2.182, 6.294, -12.831], [-0.012, 2.528, -12.832], [-4.357, 0.021, -11.97], [-0.008, 7.547, -11.964], [-2.181, 3.783, -11.964], [-4.348, 0.009, -9.295], [-0.002, 0.009, -9.291], [-2.175, 3.773, -9.291], [-6.521, -1.245, -8.427], [-2.177, 6.283, -8.427], [-4.349, 2.518, -8.427], [-6.519, -1.255, -5.757], [-2.173, 6.273, -5.757], [-4.346, 2.509, -5.757], [-4.346, 0.0, -4.877], [0.0, 0.0, -4.877], [-2.173, 3.764, -4.877], [-4.346, 0.0, -2.212], [0.0, 0.0, -2.212], [-2.173, 3.764, -2.212], [-6.519, -1.255, -1.332], [-2.173, 6.273, -1.332], [-4.346, 2.509, -1.332], [-6.519, -1.255, 1.332], [-2.173, 6.273, 1.332], [-4.346, 2.509, 1.332], [-4.346, 0.0, 2.212], [0.0, 0.0, 2.212], [-2.173, 3.764, 2.212], [-4.346, 0.0, 4.877], [0.0, 0.0, 4.877], [-2.173, 3.764, 4.877], [-6.519, -1.255, 5.757], [-2.173, 6.273, 5.757], [-4.346, 2.509, 5.757], [-6.575, -1.227, 8.447], [-2.234, 6.266, 8.409], [-4.374, 2.558, 8.409], [-0.102, 0.022, 9.268], [-4.42, 0.07, 9.269], [-2.224, 3.788, 9.375], [-3.578, -0.421, 11.75], [-5.79, 3.279, 11.75], [-1.976, 3.629, 12.078], [-6.37, 1.124, 13.285], [-2.005, 1.156, 13.284], [-4.167, 4.892, 13.304], [-4.268, -0.081, 14.296], [-6.43, 3.7, 14.297], [-6.427, -1.332, 15.211], [-4.146, 2.427, 15.225], [-2.023, 6.106, 15.225], [-4.191, 4.906, 16.17], [-6.355, 1.141, 16.183], [-2.012, 1.134, 16.182], [-6.358, 3.648, 17.143], [-2.011, 3.647, 17.135], [-4.185, -0.117, 17.142], [-4.171, 2.402, 18.105], [-6.363, -1.368, 18.116], [-2.013, 6.141, 18.105], [-2.012, 1.137, 19.073], [-4.183, 4.901, 19.078], [-6.357, 1.139, 19.073], [-6.362, 3.647, 20.017], [-2.01, 3.647, 20.047], [-4.186, -0.112, 20.017], [-4.192, 2.398, 21.004], [-6.363, -1.368, 21.005], [-2.02, 6.161, 21.004]]}}], "notes_on_the_results": {"notes": ["in cells 1 and 2 the two interfaces together are rich in the semiconductor's anions, as the search could choose among a face's endings and add atoms; a real contact with fewer to draw on could have another barrier", "at electron barriers under 0.16 eV the Fermi level is inside r²SCAN's own conduction band, whose electrons may hold the barrier up", "the search could add or remove atoms at the chemical potentials given, as if from a reservoir, and the interface energy includes what that gained; had the two crystals been their only source, with pure elements left over, the same cells would give 1.33 J/m², or less if those elements reacted in turn", "the calculated gap is 0.2 to 0.4 eV narrower than the measured one"]}, "run_times": ["structure search with the learned potential PET-MAD, 2 runs (83 to 180 atoms): 369 to 610 s each on 16 vCPUs (AMD EPYC).", "r²SCAN relaxation in our DFT code (180 atoms): 203 s on 60 vCPUs (Intel Xeon).", "r²SCAN single point in our DFT code (180 atoms): 745 s on 60 vCPUs (AMD EPYC).", "r²SCAN relaxation in our DFT code (83 atoms): 95 s on 16 vCPUs (AMD EPYC).", "r²SCAN single point in our DFT code (83 atoms): 167 s on 16 vCPUs (AMD EPYC)."]}